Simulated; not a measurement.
{"formula": "ScAm2TaO6", "space_group": "P2_1/c", "property": "altermagnetism and spin splitting", "method": {"name": "r²SCAN", "program": "dft", "known_error": "Its classing of a given order agreed with a second analysis for all 137 antiferromagnets in our tests, so it is as sure as the calculated order and structure."}, "notes": ["The values leave out spin–orbit coupling.", "The remaining notes are on the crystal's structure and ground state.", "Rough estimates, from structures that learned potentials relaxed, put some other structures of this formula higher, and DFT didn't calculate them.", "Nearly all the compounds of Am from which the hull is built are copies of like elements' compounds, so a missing competing phase is likelier than usual.", "A partly filled 5f shell has several states in r²SCAN, and a calculation can end in one that is up to 0.1 eV per atom above the lowest, with another gap and another ranking of the magnetic orders. In our tests against measurement, r²SCAN bound trivalent americium too weakly, by about 0.8 eV for each Am atom, and tetravalent by 0.4. So it can make americium divalent where it really isn't.", "The moments on americium are the spins alone, without the orbital moment. In trivalent americium, the usual kind, the orbital moment cancels the spin, so americium may really have no moment.", "r²SCAN puts the filled 5f levels of americium too high and the empty ones too low, so the real gap may be much wider than r²SCAN's, as it was by 1.5 to 2 eV in our tests of three dioxides.", "With spin–orbit coupling a gap in r²SCAN is usually too narrow, so it needn't be nearer the real one than the gap without.", "r²SCAN can choose the wrong magnetic order, or give one to a crystal that really has none."], "values": {"is_altermagnet": false, "largest_spin_moment_within_a_sphere_μB": 6.1, "best_other_order_less_best_altermagnet_meV_per_magnetic_atom": -16}, "structure": {"cell": {"a": 5.676, "b": 5.73, "c": 9.826, "beta": 125.2}, "sites": [["Sc", "2a", 0, 0, 0], ["Am", "4e", 0.2613, 0.0387, 0.7497], ["Ta", "2d", 0.5, 0, 0.5], ["O", "4e", 0.178, 0.016, 0.2568], ["O", "4e", 0.2668, 0.7136, 0.0411], ["O", "4e", 0.3318, 0.2258, 0.0437]], "relaxed_in": "r²SCAN", "starting_structure": "a guess, made by putting other elements into another crystal's structure, with its cell estimated from like compounds, by learned potentials and a fit to DFT's volumes"}, "ground_state": {"method": "r²SCAN", "program": "dft", "energy_above_hull_meV_per_atom": 0, "magnetic_order": "antiferromagnetic"}, "notes_on_the_results": {"notes": ["In the calculated order, spins are opposed in all of the Am–Am pairs at 3.94 Å and in all at 4.04 Å. The real crystal's pattern can be another.", "It isn't an altermagnet, since an inversion takes one spin's atoms to the other's, which makes the two spins' bands the same at every k-point. Of the orders that were searched, the best altermagnet lies 16 meV per Am higher. That compares the best order of each sort on the structure and k-points of the search's rougher runs, and so leaves out what each gains by relaxing."]}}